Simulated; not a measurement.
{"formula": "AgCu2SbS4", "space_group": "I-42m", "property": "point defect", "of": {"defect": "S vacancy"}, "method": {"name": "r²SCAN supercell at one k-point, searched from several starting structures in PBEsol, corrected for its size, and set against HSE06's band edges", "program": "VASP 6.6.1, with our DFT code for the band edges and the permittivity, and pydefect 0.10.1 for the correction", "known_error": "Seven anion vacancies' levels were 0.6 eV from measured ones on average; formation energies were 0.5 eV off for Schottky and Frenkel pairs, nearly all in halides, and a like calculation of neutral oxygen vacancies was 0.8 eV off; those tests had no host whose gap r²SCAN closes."}, "notes": ["The values leave out spin–orbit coupling.", "The remaining notes are on the crystal's structure and ground state.", "r²SCAN puts Cu's and Ag's filled d levels too high, so such a compound's gap is typically 0.6 to 1.1 eV too narrow, and can close."], "caution": "Some of these results are doubtful; see the notes after them.", "values": {"host_band_gap_eV": 0.71, "stable_charges": [0], "further_charges_may_be_stable": true, "transition_levels": [], "formation_energy_with_fermi_level_at_valence_band_top_eV": {"0": 0.65}, "formation_energy_with_fermi_level_in_mid_gap_eV": 0.65, "growth_for_these_energies": {"favours_the_defect": "most", "chemical_potentials_from_elements_at_0_K_eV": {"S": -0.01}, "in_equilibrium_with": ["the phases into which the crystal would decompose, in its place", "solid AgS₂ (structure by analogy)", "solid Ag₃SbS₃ from the Materials Project", "solid Cu₉Sb₄S₁₂ (structure by analogy)", "solid CuS from our own calculations"]}}, "structure": {"cell": {"a": 5.579, "c": 10.71}, "sites": [["Ag", "2a", 0, 0, 0], ["Cu", "4d", 0, 0.5, 0.25], ["Sb", "2b", 0, 0, 0.5], ["S", "8i", 0.2402, 0.2402, 0.3603]], "relaxed_in": "r²SCAN", "starting_structure": "a calculated one from the Alexandria database"}, "ground_state": {"method": "r²SCAN", "program": "our DFT code", "energy_above_hull_meV_per_atom": 18, "magnetic_order": "none"}, "notes_on_the_results": {"notes": ["Charges from +2 to 0 were calculated, in a supercell of 48 atoms whose images lie 10.3 Å apart. There, at one mean-value k-point, away from Γ, VASP relaxed six defect structures with PBEsol, and then, with r²SCAN, the best at each charge that the defect held. A relaxation stops, often at its first step in the second functional, once it is predicted to gain under 4 meV more in the first or 8 meV in the second, and that gain is counted. One that runs out of steps may have up to 50 meV left. The size correction (after Kumagai and Oba) uses a static permittivity of 14.9 to 19.5 by axis, from our DFT code's perturbation theory with r²SCAN. That functional gives this crystal next to no gap, so the permittivity is a rough one, from a coarse k-mesh that avoids the points of high symmetry.", "Aligned by the mean electrostatic potential, HSE06's valence-band top lies 0.56 eV below r²SCAN's, and its conduction-band bottom 0.14 eV above r²SCAN's, whose gap is 0.00 eV with the supercell's settings. Since its bands meet or nearly do, r²SCAN's edges needn't be the same states as HSE06's, so whatever rests on them is rough. Unless it is said below, a deep level stays put while those edges move, so its depth changes by that edge's shift.", "The defect is neutral at every Fermi level, with no level in the gap.", "At a charge of 0, its 2 nearest Cu (at first 2.30 Å away) move about 0.65 Å outwards, its nearest Sb (at first 2.41 Å away) moves about 0.35 Å inwards, and its nearest Ag (at first 2.54 Å away) moves about 0.55 Å outwards.", "These energies put the crystal 18 meV per atom above its competing phases of other formulas, which is within the functional's error, so it is taken as level with them, which narrows the chemical potentials' range or fixes them.", "No run was made at a negative charge, since the search stops where PBEsol shows no level of the defect's own for more electrons, so such a state isn't ruled out."]}, "run_times": {"this_property": ["Our DFT code, r²SCAN single point (8 atoms, 75 k-points): 9 s on 4 vCPUs (AMD EPYC).", "Our DFT code, HSE06 single point with band energies, 2 runs (8 atoms, 5×5×5 k-mesh): 37 s (bands at 2 k-points) and 1.8 min (bands at 3 k-points) on 16 vCPUs (AMD EPYC).", "Our DFT code, HSE06 single point (8 atoms, 5×5×5 k-mesh): 39 s on 16 vCPUs (AMD EPYC).", "Our DFT code, r²SCAN single point with band energies (8 atoms, 147 k-points, bands at 4 k-points): 6 s on 4 vCPUs (AMD EPYC 9R45).", "Our DFT code, r²SCAN DFPT permittivity and Born charges with their ground state (8 atoms, 75 k-points): 9.4 min on 4 vCPUs (Intel Xeon 6975P-C).", "Our DFT code, r²SCAN DFPT Γ-point phonons with their ground state (8 atoms, 75 k-points): 47 min on 4 vCPUs (Intel Xeon Platinum 8259CL).", "pydefect, finite-size charge corrections, 3 runs: 2 to 3 s each on 4 vCPUs (AMD EPYC), summing to 8 s.", "Its runs, timed or not, include those on the perfect crystal, and any on an element, but not those behind its hull of competing phases."]}}